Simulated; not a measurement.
{"fragment": "SiHF", "formula": "SiHF", "face": "Rh(211)", "about": "Part of a network of reactions for the thermal atomic layer deposition of Rh on itself. The slab was cut from the crystal at rev-vdW-DF2's lattice (a = 3.811 Å), and is 8.4 Å thick, with its lowest 50% of atoms held. It has (111) terraces three atoms wide, between (100) steps. In rev-vdW-DF2's tests of this slab with Cl, CO and an adatom, a finer k-mesh than the energies' moved an energy of adsorption by up to 0.02 eV (1.3%), a wider cell (where the site was the same) by 0.006 eV (0.4%), and more held layers by 0.03 eV (1.7%), where the percentages are of those energies' mean size. The clean slab has no moment in rev-vdW-DF2, but r²SCAN+rVV10 has a magnetic state that is 2 meV an atom lower, which isn't used.", "method": "Plane-wave PAW DFT. rev-vdW-DF2 made the structures and vibrations, from starts that learned potentials proposed, and r²SCAN+rVV10, optB88-vdW and RPBE are single points on those structures. optB88-vdW is close kin to rev-vdW-DF2, so their agreement shows little, and RPBE has no dispersion, so it binds large fragments too weakly. A star marks what is adsorbed. Each fragment is alone in its cell on a clean face, where a film that grows is crowded and rough. Energies are electronic, with no zero-point energy unless they say so. The slab is Rh72, with its lowest 36 atoms held, in a cell of 1.07 nm² by 22.5 Å, with a dipole correction. Its k-mesh is 2×2 shifted for structures and 3×3 for energies, which are extrapolated from a Gaussian smearing of 0.2 eV. Each energy had a search for lower electronic states. rev-vdW-DF2's also tested for a magnet, and the other methods have spin only where it found one. Free molecules and solids were relaxed in rev-vdW-DF2 too, in cells and meshes of their own, and each method has one cutoff for them and the slab. Atoms count as bonded within 1.22 times the sum of their covalent radii plus 0.1 Å, and hollows of different stacking aren't told apart. Wavenumbers are with the slab held still, so by the reduced mass the stretch of a bond to one of its atoms is too low, by up to about half where that atom is much the lighter.", "search": "The learned potential PET-MAD relaxed 40 starts, which were made by docking it at random sites. It then tried 16 changes to the lowest. Another learned potential relaxed 96 more starts. DFT relaxed 2 of the proposed structures.", "known_errors": ["Against 9 binding energies of H, O and small molecules on Ru, Rh and Ir, derived from measurements, the mean absolute error was 0.33 eV (29% of the mean size) in rev-vdW-DF2, 0.49 (43%) in r²SCAN+rVV10, 0.33 (29%) in optB88-vdW and 0.29 (25%) in RPBE. In rev-vdW-DF2, all of them were too strong. RPBE's error is mostly that of NH₃ and two alkanes, which it binds too weakly or not at all. In rev-vdW-DF2, 7 differences between them of over 0.2 eV (0.61 on average) were 25% off, and 100% had the right sign. So rev-vdW-DF2 missed our pass mark (0.2 eV and 25%, with differences under 50% off and 85% right in sign). Trends between faces are barely tested. No measured case had a halogen, a precursor or a large ligand, or was on Mo or a compound.", "A random 75 early fragments were searched again, about three times as hard and from another seed. In rev-vdW-DF2 that found a state over 0.1 eV lower (3% of a mean formation energy) in 6 of them, by at most 0.8 eV. The larger ones among them had had about 50 to 65 starts on PET-MAD, where later ones have 112."], "first_starts_that_became_something_else_on_PET-MAD": {"SiF* + H*": 35}, "formation_energy_eV": {"reaction": "HF(g) + SiH4(g) → SiHF* + 2 H2(g)", "rev-vdW-DF2": -3.26, "r²SCAN+rVV10": -3.7, "optB88-vdW": -3.08, "RPBE": -2.48, "range": "1.22 eV, 39% of their mean size (0.62 eV without RPBE)", "signs": "agree"}, "in_rev-vdW-DF2": {"bonded": "Si to 4 Rh; H to 3 Rh", "bonds_to_the_slab_Å": {"Si2–Rh(s)": [2.29, 2.29, 2.58, 2.58], "H3–Rh(s)": [1.7, 1.85, 1.86]}, "own_bonds_Å": {"F1–Si2": 1.61, "Si2–H3": 1.76}, "bader_charge_e": 0.49, "bader_charges_e": {"F1": -0.85, "Si2": 1.64, "H3": -0.3}, "work_function_eV": {"clean": 5.15, "with_it": 5.38}, "d_band_centre_of_the_bonded_atoms_when_clean_eV": -1.76, "largest_move_of_a_slab_atom_Å": 0.17, "wavenumbers_cm-1": "111 119 199 226 301 366 768 851 1551", "structure_Å": "F1 0.00 0.00 2.15; Si2 -0.54 -0.66 0.79; H3 0.36 0.45 -0.25; Rh(s) -1.16 0.76 -1.27; Rh(s) 0.98 -0.98 -1.27; Rh(s) -0.51 -2.82 0.03; Rh(s) -2.66 -1.06 0.03; Rh(s) 1.41 1.72 -0.69"}, "doubts": ["Some of these results are doubtful; see the notes after them."], "notes_on_the_results": {"doubts": ["In DFT 1 of its 2 starts didn't stay whole, and the lowest of those became SiF* + H*, so this minimum may be a high and short-lived one, whose energy is no guide to how strongly the face binds it."]}, "run_times": ["a search for a fragment's poses with the learned potential PET-MAD (75 atoms): 160 s on 16 vCPUs (AMD EPYC).", "relaxations with a learned potential, and not DFT (75 atoms): 16 s on one shared H100.", "rev-vdW-DF2 relaxation of a slab, 3 runs (72 to 75 atoms): 34 to 288 s each on 16 vCPUs (AMD EPYC, Intel Xeon).", "rev-vdW-DF2 single point on a slab, with a search for lower electronic states, 3 runs (72 to 75 atoms): 15 to 352 s each on 16 vCPUs (AMD EPYC).", "r²SCAN+rVV10 single point on a slab, with a search for lower electronic states, 2 runs (72 to 75 atoms): 135 to 139 s each on 16 vCPUs (AMD EPYC).", "optB88-vdW single point on a slab, with a search for lower electronic states, 2 runs (72 to 75 atoms): 33 to 47 s each on 16 vCPUs (AMD EPYC).", "RPBE single point on a slab, with a search for lower electronic states, 2 runs (72 to 75 atoms): 38 to 48 s each on 16 vCPUs (AMD EPYC).", "rev-vdW-DF2 force constants of an adsorbate by finite differences in the DFT code (75 atoms): 382 s on 16 vCPUs (Intel Xeon)."]}